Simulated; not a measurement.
{"material": "amorphous SiO₂/largely crystalline HfO₂ with an oxide layer of Pa, at 3.6×10¹⁴ cations/cm²", "family": "thinner and thicker dipole layers between amorphous silica and largely crystalline hafnia", "design": {"dopant": "Pa", "codopant": null, "share": 50, "cations": 4}, "added_cations_1e14_per_cm2": {"Pa": 3.63}, "method": "Learned potentials made this structure. NEP89 quenched the two films, and PET-MAD relaxed them, and then, with every mass set to 25 u, melted the middle of the stack at 5000 K, held it at 3200 K for 4.5 ps, cooled it to 1400 K in 9 ps and then to 100 K, and relaxed it. r²SCAN at 500 eV (PAW, Γ point, dipole correction) then relaxed it for up to 12 steps, towards 0.12 eV/Å. Atoms tagged 0 stayed where the potentials put them, and those tagged 2 moved as one body. The undoped stacks' and crystalline oxides' values were calculated beforehand in the DFT code, with the same PAW files. A threshold shift is the vacuum step of a blank, which is the same stack with a layer of HfO₂, less this stack's. The blank's layer has as many cations as this one. What HSE06 adds to the blank is taken from a blank with eight. No cell was tested for whether bonds still join the silica to the hafnia.", "check_against_measurements": "At this dose the method failed its check. With La, Al and Y, mean shifts from the blank were 0.165 V off, where predicting no shift gives 0.166, though the three came out in the measured order. From the stack with no layer, which wasn't the check's zero, they were 0.05 V off. The measured values were interpolated or scaled from other doses, and the other elements and quantities are unchecked at this one. No measured shift was compared for Pa.", "limits": "There is no silicon channel, gate metal or fixed charge, and the layer was put at the interface by hand. The potentials have no explicit long-range electrostatics. PET-MAD's energies favour large dipoles more than r²SCAN's do, so it probably exaggerates differences between layers. The slab's free faces can set its gap. The melt's height is fixed by an assumed volume for each oxide, which the added thickness mostly repeats.", "note": "This is one small glass. Its step scatters from glass to glass by 0.6 to 1.2 V, depending on the layer, so only the mean of many is a prediction. A state's shares are as the DFT code divides it among the atoms, and another division would give other shares.", "zero_of_the_shifts": "The blank only adds HfO₂ to HfO₂, which should shift nothing, yet its vacuum step lies 0.21 ± 0.05 V from that of the stack with no layer, for an unknown cause. So the zero of these shifts is unsure by about that much, and those from the blank were mostly more negative than the measured ones.", "threshold_shift_of_all_cells_V": {"mean": -0.233, "standard_error": 0.067, "cells": 126, "mean_from_the_stack_with_no_layer": -0.027}, "r2SCAN": {"vacuum_step_hafnia_less_silica_eV": -0.869, "slab_gap_eV": 3.056, "highest_filled_state_shares": {"O": 0.95, "Si": 0.0, "Hf": 0.05, "Pa": 0.0}, "lowest_empty_state_shares": {"O": 0.11, "Si": 0.0, "Hf": 0.01, "Pa": 0.88}, "threshold_shift_V": -0.727, "largest_force_left_eV_per_angstrom": 0.112, "dopants": {"Pa": {"effective_coordination_number": 5.63, "oxygen_bond_angstrom": 2.186, "share_of_its_oxygens_on_Si": 0.32, "share_of_its_oxygens_on_Hf": 0.64}}, "Si_O_Si_bridges": 43, "oxygens_on_one_Si": 10, "O_O_bonds": 0}, "structure_from_the_learned_potentials": {"cell_angstrom": [10.5, 10.5, 28.0], "elements": "O O Si O O O O O O Si Si O Si Si Si O O O Si O O O Si O O O Si Si O O Si O O O Si O Si O O Si O O O O O Si O Si O Si Si O O Si Si Si O O O O O Si O O O O Si Si O O O O Hf O O Hf Hf O O Hf O O O Hf O O O O O O O O O Hf O O O Hf Hf O O Hf O Hf O O Hf O Hf O Hf O O O Hf O Hf Hf O O O O O Hf Hf O Hf Hf Hf Hf O O O O O O Hf O O O O Hf O O O O Pa Pa O Pa O Pa O O O O O O", "tags": "01111011100000101111101111100001011011100010001001100011011011101101010121122121111122211211222211222111122221212111122222112112111111221122222211111111111111", "positions_angstrom": [[4.499, 5.243, 8.034], [1.618, 2.553, 9.954], [5.49, 7.771, 11.446], [7.9, 0.328, 12.404], [1.586, 9.766, 11.902], [5.368, 9.921, 7.864], [5.437, 4.739, 10.603], [5.545, 3.836, 15.627], [7.978, 8.889, 14.251], [0.792, 3.009, 8.685], [7.914, 2.068, 6.41], [8.447, 5.785, 8.544], [2.76, 0.124, 5.67], [0.438, 2.083, 5.9], [9.418, 5.01, 9.646], [2.792, 8.955, 5.257], [0.515, 8.453, 14.134], [8.546, 4.924, 10.988], [8.818, 4.298, 12.452], [9.488, 8.861, 12.075], [1.774, 2.385, 12.736], [0.823, 3.657, 5.515], [2.663, 8.821, 11.069], [5.755, 1.053, 9.877], [2.027, 7.687, 18.96], [6.141, 2.384, 12.111], [2.295, 3.048, 11.368], [3.788, 9.513, 8.058], [1.086, 4.467, 7.966], [6.609, 2.054, 5.405], [2.963, 7.455, 6.088], [1.759, 7.45, 11.202], [4.731, 3.863, 5.78], [5.737, 6.519, 12.427], [4.639, 5.755, 9.564], [4.02, 1.155, 5.252], [1.714, 5.942, 10.639], [9.968, 5.089, 13.219], [4.057, 8.42, 11.814], [8.201, 5.135, 7.087], [9.337, 1.757, 5.657], [6.716, 5.608, 6.518], [9.211, 2.712, 12.422], [8.079, 3.522, 7.115], [2.84, 0.066, 7.289], [6.01, 0.874, 8.28], [5.353, 7.198, 9.898], [5.057, 2.26, 5.938], [9.622, 5.495, 6.317], [5.815, 4.934, 12.192], [5.041, 1.587, 11.264], [3.342, 8.028, 7.565], [1.396, 0.926, 5.21], [5.08, 5.308, 6.505], [0.295, 9.434, 12.873], [7.986, 9.219, 12.649], [7.493, 1.018, 7.601], [3.809, 2.612, 11.008], [4.899, 9.342, 14.403], [1.676, 6.366, 6.104], [3.057, 5.869, 9.775], [4.177, 0.168, 13.835], [9.806, 3.464, 9.274], [4.261, 6.503, 5.707], [3.168, 9.46, 9.631], [7.242, 4.469, 13.005], [0.707, 5.04, 6.454], [8.812, 1.36, 13.23], [0.707, 1.94, 7.482], [0.251, 5.877, 9.953], [5.08, 1.998, 7.551], [2.615, 0.192, 14.308], [9.099, 4.78, 21.251], [0.693, 7.546, 16.729], [10.26, 2.965, 15.611], [3.848, 2.193, 22.356], [7.348, 2.194, 22.358], [2.405, 3.81, 15.39], [5.597, 6.142, 22.732], [2.034, 8.998, 17.404], [0.459, 5.06, 17.033], [5.56, 7.427, 18.422], [9.215, 5.031, 19.088], [9.352, 3.689, 17.371], [0.344, 8.917, 20.975], [9.1, 3.338, 22.78], [3.847, 8.916, 20.972], [7.95, 1.846, 14.51], [5.24, 6.686, 15.181], [3.851, 6.194, 20.773], [7.344, 9.825, 16.946], [5.932, 1.798, 17.9], [7.342, 8.915, 20.974], [9.092, 10.029, 21.258], [7.345, 6.196, 20.773], [9.093, 0.894, 22.731], [2.106, 5.072, 19.094], [0.355, 6.414, 18.6], [5.595, 10.032, 21.261], [7.352, 3.666, 20.965], [2.096, 3.335, 22.774], [0.197, 0.924, 18.512], [0.444, 2.922, 18.484], [5.498, 3.708, 17.607], [7.305, 7.23, 16.669], [0.348, 6.196, 20.772], [5.6, 4.782, 21.25], [5.596, 0.897, 22.737], [0.344, 7.439, 22.361], [9.114, 7.486, 18.379], [3.846, 7.44, 22.361], [5.581, 10.18, 19.203], [9.092, 8.584, 22.786], [5.565, 5.021, 19.149], [6.2, 2.709, 14.095], [3.707, 2.797, 18.343], [7.383, 6.29, 18.511], [0.346, 2.193, 22.355], [2.095, 6.14, 22.728], [3.85, 3.664, 20.963], [2.096, 0.894, 22.728], [0.344, 0.945, 20.772], [3.822, 10.05, 17.069], [7.379, 0.508, 18.554], [7.342, 7.44, 22.362], [1.924, 4.634, 11.597], [2.088, 3.665, 17.466], [2.095, 10.027, 21.256], [4.025, 5.169, 14.969], [3.774, 6.465, 18.633], [0.217, 10.051, 16.943], [4.823, 1.444, 14.591], [9.164, 10.215, 19.194], [4.753, 4.289, 13.25], [3.853, 0.945, 20.774], [2.095, 8.583, 22.784], [4.03, 0.831, 18.583], [2.068, 10.426, 19.031], [7.343, 0.946, 20.775], [0.348, 3.665, 20.961], [5.593, 8.587, 22.79], [2.099, 4.779, 21.25], [9.096, 6.142, 22.73], [5.598, 3.34, 22.776], [8.782, 1.838, 17.869], [3.407, 7.569, 16.864], [8.998, 8.51, 16.234], [0.607, 6.221, 14.706], [2.527, 6.276, 14.178], [5.399, 8.413, 16.253], [10.225, 0.459, 13.535], [1.364, 1.862, 14.783], [6.798, 8.677, 11.684], [4.427, 0.409, 12.225], [3.846, 5.04, 17.126], [9.24, 6.555, 15.308], [7.44, 4.518, 17.4], [1.835, 1.623, 16.892]]}, "structure_after_r2SCAN": {"cell_angstrom": [10.5, 10.5, 28.0], "elements": "O O Si O O O O O O Si Si O Si Si Si O O O Si O O O Si O O O Si Si O O Si O O O Si O Si O O Si O O O O O Si O Si O Si Si O O Si Si Si O O O O O Si O O O O Si Si O O O O Hf O O Hf Hf O O Hf O O O Hf O O O O O O O O O Hf O O O Hf Hf O O Hf O Hf O O Hf O Hf O Hf O O O Hf O Hf Hf O O O O O Hf Hf O Hf Hf Hf Hf O O O O O O Hf O O O O Hf O O O O Pa Pa O Pa O Pa O O O O O O", "tags": "01111011100000101111101111100001011011100010001001100011011011101101010121122121111122211211222211222111122221212111122222112112111111221122222211111111111111", "positions_angstrom": [[4.499, 5.243, 8.034], [1.663, 2.512, 9.912], [5.659, 7.952, 11.302], [8.083, 0.586, 12.208], [1.748, 9.907, 11.885], [5.368, 9.921, 7.864], [5.61, 4.902, 10.492], [5.806, 4.16, 15.454], [8.126, 9.18, 14.096], [0.792, 3.009, 8.685], [7.914, 2.068, 6.41], [8.447, 5.785, 8.544], [2.76, 0.124, 5.67], [0.438, 2.083, 5.9], [9.521, 5.128, 9.603], [2.792, 8.955, 5.257], [0.564, 8.732, 14.09], [8.706, 5.176, 10.976], [9.001, 4.532, 12.417], [9.638, 9.114, 11.939], [2.019, 2.536, 12.659], [0.823, 3.657, 5.515], [2.761, 8.892, 11.068], [5.802, 1.096, 9.864], [2.375, 8.156, 18.742], [6.229, 2.55, 12.009], [2.402, 3.152, 11.222], [3.788, 9.513, 8.058], [1.086, 4.467, 7.966], [6.609, 2.054, 5.405], [2.963, 7.455, 6.088], [1.808, 7.552, 11.244], [4.731, 3.863, 5.78], [6.022, 6.712, 12.266], [4.752, 5.903, 9.498], [4.02, 1.155, 5.252], [1.786, 6.094, 10.54], [10.146, 5.341, 13.166], [4.199, 8.512, 11.738], [8.201, 5.135, 7.087], [9.337, 1.757, 5.657], [6.716, 5.608, 6.518], [9.423, 2.955, 12.349], [8.079, 3.522, 7.115], [2.84, 0.066, 7.289], [6.01, 0.874, 8.28], [5.495, 7.355, 9.762], [5.057, 2.26, 5.938], [9.622, 5.495, 6.317], [6.024, 5.122, 12.06], [5.106, 1.764, 11.182], [3.342, 8.028, 7.565], [1.396, 0.926, 5.21], [5.08, 5.308, 6.505], [0.408, 9.687, 12.794], [8.122, 9.476, 12.489], [7.493, 1.018, 7.601], [3.931, 2.828, 10.827], [5.098, 9.652, 14.25], [1.676, 6.366, 6.104], [3.198, 6.129, 9.797], [4.242, 0.423, 13.759], [9.861, 3.543, 9.336], [4.261, 6.503, 5.707], [3.191, 9.499, 9.611], [7.409, 4.624, 12.931], [0.707, 5.04, 6.454], [8.969, 1.59, 13.093], [0.707, 1.94, 7.482], [0.347, 6.06, 9.79], [5.08, 1.998, 7.551], [2.705, 0.368, 14.338], [9.466, 5.267, 21.034], [1.026, 7.98, 16.548], [10.493, 3.364, 15.438], [4.214, 2.68, 22.14], [7.714, 2.681, 22.142], [2.661, 4.141, 15.215], [5.963, 6.629, 22.514], [2.385, 9.46, 17.153], [0.83, 5.488, 16.838], [5.884, 7.87, 18.214], [9.559, 5.509, 18.869], [9.672, 4.136, 17.188], [0.71, 9.403, 20.758], [9.467, 3.824, 22.564], [4.214, 9.402, 20.755], [8.078, 2.041, 14.364], [5.555, 7.029, 15.032], [4.218, 6.681, 20.556], [7.74, 10.248, 16.718], [6.287, 2.24, 17.714], [7.708, 9.401, 20.756], [9.458, 10.515, 21.041], [7.712, 6.682, 20.556], [9.459, 1.381, 22.514], [2.453, 5.537, 18.888], [0.711, 6.885, 18.398], [5.962, 10.519, 21.044], [7.718, 4.152, 20.748], [2.463, 3.822, 22.557], [0.553, 1.386, 18.324], [0.774, 3.383, 18.302], [5.832, 4.14, 17.424], [7.623, 7.701, 16.5], [0.714, 6.683, 20.554], [5.966, 5.269, 21.033], [5.963, 1.384, 22.52], [0.711, 7.926, 22.144], [9.456, 7.946, 18.153], [4.212, 7.927, 22.144], [5.955, 10.615, 18.985], [9.458, 9.07, 22.568], [5.913, 5.485, 18.937], [6.329, 2.92, 13.978], [4.051, 3.215, 18.152], [7.715, 6.733, 18.301], [0.712, 2.679, 22.138], [2.462, 6.627, 22.51], [4.216, 4.151, 20.746], [2.462, 1.38, 22.511], [0.71, 1.432, 20.555], [4.196, 10.471, 16.87], [7.741, 0.934, 18.333], [7.709, 7.926, 22.145], [1.937, 4.711, 11.385], [2.438, 4.092, 17.295], [2.462, 10.514, 21.039], [4.312, 5.551, 14.794], [4.099, 6.917, 18.432], [0.552, 10.505, 16.717], [4.852, 1.755, 14.458], [9.524, 10.666, 18.976], [4.917, 4.541, 13.105], [4.22, 1.432, 20.557], [2.462, 9.07, 22.567], [4.403, 1.257, 18.379], [2.422, 10.868, 18.807], [7.71, 1.432, 20.558], [0.714, 4.152, 20.744], [5.959, 9.073, 22.573], [2.466, 5.266, 21.033], [9.462, 6.629, 22.512], [5.965, 3.826, 22.559], [9.119, 2.303, 17.699], [3.767, 8.008, 16.671], [9.362, 8.922, 16.044], [0.851, 6.47, 14.621], [2.758, 6.611, 14.056], [5.747, 8.794, 16.068], [10.383, 0.714, 13.429], [1.582, 2.194, 14.696], [6.924, 8.932, 11.531], [4.41, 0.633, 12.14], [4.152, 5.451, 16.931], [9.548, 6.855, 15.293], [7.76, 4.958, 17.197], [2.138, 2.054, 16.745]]}, "run_times": ["melt and quench of 2 cells with the learned potential PET-MAD, 64 runs (158 atoms): 2,570 to 5,644 s each on 4 vCPUs (AMD EPYC, Intel Xeon).", "r²SCAN relaxation, 128 runs (158 atoms): 248 to 4,506 s each on 16 vCPUs (AMD EPYC, Intel Xeon).", "HSE06 single point, 4 runs (158 atoms): 393 to 903 s each on 16 vCPUs (AMD EPYC, Intel Xeon)."]}